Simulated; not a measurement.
{"formula": "V2Pt9Ga", "space_group": "P4/mmm", "property": "relaxed structure and formation energy", "method": {"name": "r²SCAN", "program": "our DFT code", "known_error": "On magnetic metals in our tests, it missed measured formation enthalpies by 0.08 eV per atom and volumes by 2% on average. Its competing phases and elements may have used any of our builds. Put on one zero, their energies agreed within 0.13 meV per atom in nine of ten, but about one magnetic run in fifty ended in another state."}, "notes": ["A learned potential took the relaxation's first steps, and DFT finished it. No distortion of lower symmetry was looked for, except any that an order of spins or orbitals brings, so the crystal may be unstable against one.", "The values with spin–orbit coupling rest on a further run, with no atom moved and the spins started along c. All the others leave it out. In our tests on six compounds, our DFT code and VASP differed by 0.01 eV per atom on average in the coupling's effect on the formation energy.", "The hull is built from a list of measured and predicted phases of these elements, in the same method. Most of those were relaxed by a learned potential and then loosely by DFT, which in a few left the potential's cell as it was.", "In our tests the cohesive energies of 22 transition metals missed by 0.4 eV per atom on average, and a compound carries its elements' errors in proportion.", "The states at the Fermi level are averaged over about 0.1 eV.", "A label such as Pt1 counts that element's sites, in the structure's order.", "The formation energy is relative to bcc V, fcc Pt and α-Ga.", "Our list of phases has no other structure of this formula, so none was compared.", "r²SCAN can give a metal moments that are too large, or that the real one lacks, and can choose the wrong order."], "structure": {"cell": {"a": 3.891, "c": 11.765}, "sites": [["V", "2g", 0, 0, 0.3301], ["Pt", "1c", 0.5, 0.5, 0], ["Pt", "2e", 0, 0.5, 0.5], ["Pt", "2h", 0.5, 0.5, 0.3347], ["Pt", "4i", 0, 0.5, 0.1706], ["Ga", "1a", 0, 0, 0]], "relaxed_in": "r²SCAN", "before_relaxation": {"source": "a calculated one from the Alexandria database", "space_group": "P4/mmm", "cell": {"a": 3.923, "c": 11.812}, "sites": [["V", "2g", 0, 0, 0.3308], ["Pt", "1c", 0.5, 0.5, 0], ["Pt", "2e", 0, 0.5, 0.5], ["Pt", "2h", 0.5, 0.5, 0.3356], ["Pt", "4i", 0, 0.5, 0.1721], ["Ga", "1a", 0, 0, 0]]}}, "values": {"formation_energy_eV_per_atom": -0.517, "energy_above_hull_meV_per_atom": 2, "cohesive_energy_eV_per_atom": 5.79, "band_gap_eV": 0.0, "states_at_fermi_level_per_eV_per_atom": 0.6, "unenhanced_sommerfeld_coefficient_mJ_per_K2_per_mol_of_atoms": 1.41, "density_g_per_cm3": 17.97, "volume_Å3_per_atom": 14.84, "magnetic_order": "antiferromagnetic", "kind_of_order_is_decided_in_this_method": true, "net_moment_μB_per_formula_unit": 0.0, "formation_energy_with_spin_orbit_eV_per_atom": -0.496, "band_gap_with_spin_orbit_eV": 0.0, "states_at_fermi_level_with_spin_orbit_per_eV_per_atom": 0.6, "dimensions_of_bonding": 3, "is_polar": false, "nearest_neighbours_Å": {"V–Pt": 2.7, "Pt–Pt": 2.74, "Pt–Ga": 2.75}, "neighbours": {"V": "12 Pt (4 at 2.70, 4 at 2.75 and 4 at 2.79 Å) [cuboctahedron]", "Pt1": "4 Ga at 2.75 Å and 8 Pt at 2.79 Å [cuboctahedron]", "Pt2": "8 Pt at 2.75 Å and 4 V at 2.79 Å [cuboctahedron]", "Pt3": "8 Pt (4 at 2.74 and 4 at 2.75 Å) and 4 V at 2.75 Å [cuboctahedron]", "Pt4": "2 V at 2.70 Å, 8 Pt (2 at 2.74, 4 at 2.75 and 2 at 2.79 Å) and 2 Ga at 2.79 Å [cuboctahedron]", "Ga": "12 Pt (4 at 2.75 and 8 at 2.79 Å) [cuboctahedron]"}, "shortest_distances_of_other_pairs_Å": {"V–Ga": 3.88, "V–V": 3.89, "Ga–Ga": 3.89}, "lowest_mixture_of_other_formulas": [{"formula": "VPt6Ga", "space_group": "P4/mmm", "share_of_atoms": 0.667, "formation_energy_eV_per_atom": -0.516, "structure_is_by_analogy": true}, {"formula": "VPt3", "space_group": "Pm-3m", "share_of_atoms": 0.333, "formation_energy_eV_per_atom": -0.524, "structure_is_from": "the Materials Project"}], "energy_above_that_mixture_meV_per_atom": 2}, "notes_on_the_results": {"notes": ["The relaxed crystal is itself among the listed phases, one from Alexandria."]}, "run_times": {"relaxation_and_ground_state": ["The learned potential PET-OMat, first guess at the structure, which DFT may not use (12 atoms): 10 s on 4 vCPUs (AMD EPYC).", "Our DFT code, r²SCAN single point, 7 runs (12 atoms): from 7 s (243 k-points, light settings) to 31 s (243 k-points, spin-polarised, light settings) on 4 vCPUs, summing to 2.1 min.", "Our DFT code, r²SCAN single point, 13 runs (spin-polarised): from 10 s (24 atoms, 100 k-points, light settings) to 36 s (24 atoms, 324 k-points) on 16 vCPUs, summing to 3.8 min.", "Our DFT code, r²SCAN relaxation, 2 runs (spin-polarised): 17 s (12 atoms, 196 k-points, 6 steps) and 39 s (24 atoms, 324 k-points, 5 steps) on 16 vCPUs (AMD EPYC).", "Our DFT code, r²SCAN single point with band energies (24 atoms, 324 k-points, bands at 77 k-points, spin-polarised): 64 s on 16 vCPUs (AMD EPYC).", "Our DFT code, r²SCAN single point with density of states (24 atoms, 98 k-points, 784-point k-mesh for the density of states, spin-polarised): 45 s on 16 vCPUs (AMD EPYC).", "Our DFT code, r²SCAN+SOC single point with density of states (24 atoms, 98 k-points, 784-point k-mesh for the density of states): 3.1 min on 16 vCPUs (Intel Xeon).", "Together these used 2.7 vCPU-hours."]}}